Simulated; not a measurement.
{"material": "A free film of hexagonal (P-3m1) La2O3 with (10-11) faces, 3 layers of cations thick, at its crystal's own lattice, bare", "series": ["A free film of hexagonal (P-3m1) La2O3 with (10-11) faces, at its crystal's own lattice, bare. What changes is the thickness."], "method": "Plane-wave PAW DFT in VASP 6.6.1, with static nuclei and a 600 eV cutoff, on a neutral periodic film of La6O9 with 14 Å of vacuum and a dipole correction. It was cut from the crystal's r²SCAN+rVV10 structure (indexed on a cell of 3.927, 3.927 and 6.079 Å at 90.0°, 90.0° and 120.0°), with a face of 3.927 × 7.237 Å at 74.3°. Energies are on a 3×1 k-mesh that is shifted off Γ. Levels are on a 4×2 one with Γ, which can miss a band's edge, and so are HSE06's energies, as differences from r²SCAN+rVV10's. One-shot HSE06 is HSE06's energy and levels on r²SCAN+rVV10's orbitals, without self-consistency. There is no vibrational energy, substrate or electrode. The learned potential PET-MAD, with an electrostatic term of ours, relaxed 324 arrangements of a face on 2 cuts of the crystal, with the inside held, and then 60 whole films. It also relaxed 1 start made from the forms that like films take at another thickness or strain, in a smaller cell or in a like compound. With steps from PET-MAD, r²SCAN+rVV10 relaxed 7 structures, and this is the lowest. The others ended +0.07, +0.07, +0.07, +0.07, +0.42 and +0.42 eV from it. One that only DFT keeps may have little or no barrier against leaving its phase. No larger cell was searched, and no other phase unless this film or a like one fell into it. Every atom was free, with no symmetry. The other functionals' values are single points on that structure and on its crystal's. By our own marks, a film keeps its phase if at most a twentieth of its middle layers' bonds break, as few are new, and as vectors they lie within 0.35 Å of the crystal's on average. A bond that moves by over 1.2 Å counts as broken.", "known_errors": ["r²SCAN+rVV10's bare surface energies, as means over Wulff shapes, against 17 measured on oxides, nearly all by calorimetry on powders: 28% off on average (our mark is 25%), and 7 are too large in size; the changes between them are 79% off (mark 50%), and 37 of 49 go the right way. This missed our marks. The measurements disagree too: monoclinic ZrO2 has 3.45 J/m² by its heat of solution (Radha et al., 2009), and 1.93 by that of adsorbing water (Drazin and Castro, 2015).", "r²SCAN+rVV10's shifts of the outer atoms, against 18 from diffraction on TiO2, Al2O3, MgO and ZnO: 64% off on average (our mark is 40%), and 12 are too large in size; 16 of 18 have the right sign. This missed our marks.", "The crystals' ionisation energies in HSE06, one-shot or self-consistent, against 9 from photoemission on oxides and GaN: 7% off on average (our mark is 10%), and 3 are too large in size; the changes between them are 71% off (mark 50%), and 24 of 27 go the right way. This missed our marks.", "A search with twice the effort, from another seed, found a lower form, by over 0.02 J/m², in 0 of 40 bare films that keep their phase. The largest gain was 0.00 J/m², or 0% of their mean surface energy.", "The records give the forms so found, but a film with no such start may have missed as much.", "In PBEsol, Quantum ESPRESSO's energies for each area differ from VASP's by 1.1% on average, in 82 of our bare films.", "On average over the 28 of our bare La2O3 films that had both, one-shot HSE06 differs from self-consistent HSE06 by 0.1% in the energy for each area, +0.13 eV (+2.4%) in the ionisation energy and +0.15 eV (+3.5%) in the gap."], "doubts": ["Some of these results are doubtful; see the notes after them."], "thickness_at_the_crystal's_density_nm": 0.89, "r²SCAN+rVV10_phase": "Of the 22 bonds that its middle has as cut, it has broken 2, and it has made 0 new. As vectors they lie 0.66 Å from the crystal's. The coordination there is 6.4. So it has left its phase, as it was cut. Of the compound's crystals that we calculated, each turned and strained to fit, the nearest to its middle is hexagonal (P-3m1), with the atoms a root-mean-square 0.50 Å off. That is no close fit.", "energies": {"about": "The film's energy over that of its crystal, for the area of its two faces, so it's their mean.", "excess_energy_J_per_m2": {"r²SCAN+rVV10": 1.386, "r²SCAN": 1.174, "PBEsol": 1.087, "LDA": 1.238, "one-shot HSE06": 1.053, "HSE06": 1.053, "spread_as_percent_of_the_main_value": 24}, "the_compound's_usual_phase": "hexagonal (P-3m1)", "the_film's_energy_over_that_phase's_crystal_meV_per_cation": {"r²SCAN+rVV10": 788.9, "r²SCAN": 668.1, "PBEsol": 618.8, "LDA": 704.5, "one-shot HSE06": 599.5, "HSE06": 599.2}}, "r²SCAN+rVV10_stress": {"about": "The film's stress beyond its crystal's, as the mean of its two faces. It's positive where a face would shrink, and x is along the cell's first axis.", "excess_stress_N_per_m": {"xx": -2.27, "yy": 1.25, "xy": 0.01}}, "levels_eV": {"the_top's_vacuum_over_the_bottom's": {"r²SCAN+rVV10": 0.78, "r²SCAN": 0.79, "PBEsol": 0.73, "LDA": 0.74, "HSE06": 0.88}, "about_the_edges": "Against the vacuum beside each face. The film's own edges are its last filled and first empty levels, wherever in the film they lie.", "the_film's_own_edges": {"r²SCAN+rVV10": {"top": {"ionisation_energy": 3.05, "electron_affinity": 1.75}, "bottom": {"ionisation_energy": 2.27, "electron_affinity": 0.97}, "gap": 1.3}, "one-shot HSE06": {"top": {"ionisation_energy": 3.78, "electron_affinity": 1.74}, "bottom": {"ionisation_energy": 2.99, "electron_affinity": 0.96}, "gap": 2.04}, "HSE06": {"top": {"ionisation_energy": 3.54, "electron_affinity": 1.8}, "bottom": {"ionisation_energy": 2.66, "electron_affinity": 0.92}, "gap": 1.74}}}, "r²SCAN+rVV10_structure": {"about": "Coordinations are Hoppe's effective ones, with their weighted bond lengths. An anion's charge is Bader's, with its hydrogens'. A face's anions are those down to 1.2 Å under its outer layer of cations. As cut, each layer has cations at more than one height, and the spacings are between the layers' mean heights, not between single planes.", "space_group_within_0.05_A": "Cm", "its_cut_leaves_two_like_faces": true, "the_crystal": {"coordination": 6.0, "bond_A": 2.45, "bader_charge_e": 2.08, "anions": ["2 O on 4 cations at 2.38 Å, -1.36 e", "1 O on 6 cations at 2.71 Å, -1.43 e"]}, "layers_of_cations_from_the_top": {"coordination": [5.4, 6.4, 4.3], "bond_A": [2.401, 2.461, 2.296], "bader_charge_e": [2.03, 2.11, 1.99]}, "spacings_between_them_A": [3.372], "their_changes_from_the_crystal's_percent": [1.7, 13.6], "each_face's_anions_and_any_foreign_ones_inside": {"top": ["1 O on 3 cations at 2.37 Å, -1.36 e", "2 O on 4 cations at 2.41 Å, -1.35 e"], "bottom": ["1 O on 3 cations at 2.35 Å, -1.37 e", "2 O on 4 cations at 2.45 Å, -1.35 e"]}, "cell_A": [[3.927, 0.0, 0.0], [1.964, 6.965, 0.0], [0.0, 0.0, 22.0]], "fractional_positions": {"La": "0.0570 0.8764 0.6814; 0.7529 0.4843 0.6022; 0.4720 0.0467 0.5465; 0.1756 0.6392 0.4628; 0.9179 0.1556 0.3841; 0.6251 0.7408 0.3186", "O": "0.2137 0.5631 0.6632; 0.5752 0.8400 0.6374; 0.9322 0.1260 0.6115; 0.3019 0.3866 0.5333; 0.6428 0.7048 0.5161; 0.9913 0.0078 0.4743; 0.7427 0.5052 0.3875; 0.0947 0.8017 0.3582; 0.4571 0.0770 0.3318"}}, "notes_on_the_results": {"doubts": ["This film has left the phase that it was cut from, so its values are those of what it became, and its energy for each area isn't that phase's surface energy. "]}, "run_times": ["a crystal's r²SCAN+rVV10 relaxation in VASP, with steps from PET-MAD (5 atoms): 461 s on 8 vCPUs (AMD EPYC).", "a search of the faces with the learned potential PET-MAD, 3 runs (15 atoms): 108 to 148 s each on 16 vCPUs (AMD EPYC, Intel Xeon).", "a film's r²SCAN+rVV10 relaxation in VASP, with steps from PET-MAD, 7 runs (15 atoms): 438 to 1,989 s each on 8 vCPUs (AMD EPYC, Intel Xeon).", "relaxations with the learned potential PET-MAD, 2 runs (15 atoms): 26 s each on 8 vCPUs (AMD EPYC).", "a film's single points in VASP, in r²SCAN+rVV10, r²SCAN, PBEsol and the LDA, with Bader's charges by critic2 (15 atoms): 387 s on 8 vCPUs (AMD EPYC).", "a film's one-shot HSE06 single point in VASP, after one in r²SCAN+rVV10 (15 atoms): 264 s on 16 vCPUs (AMD EPYC).", "a film's HSE06 single point in VASP, after one in r²SCAN+rVV10 (15 atoms): 3,139 s on 16 vCPUs (AMD EPYC).", "a crystal's single points in VASP, in r²SCAN+rVV10, r²SCAN, PBEsol and the LDA, with Bader's charges by critic2, 2 runs (5 atoms): 186 to 218 s each on 8 vCPUs (AMD EPYC, Intel Xeon).", "a crystal's one-shot HSE06 single point in VASP, after one in r²SCAN+rVV10, 2 runs (5 atoms): 155 to 160 s each on 8 vCPUs (AMD EPYC, Intel Xeon).", "a crystal's HSE06 single point in VASP, after one in r²SCAN+rVV10, 2 runs (5 atoms): 1,092 to 1,448 s each on 16 vCPUs (AMD EPYC, Intel Xeon)."]}